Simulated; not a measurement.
{"material": "amorphous SiO₂/largely crystalline HfO₂ with an oxide layer of Rb", "family": "dipole layers between amorphous silica and largely crystalline hafnia", "design": {"dopant": "Rb", "codopant": null, "share": 50}, "added_cations_1e14_per_cm2": {"Rb": 7.26}, "method": "Learned potentials made this structure. NEP89 quenched the two films, and PET-MAD relaxed them, and then, with every mass set to 25 u, melted the middle of the stack at 5000 K, held it at 3200 K for 4.5 ps, cooled it to 1400 K in 9 ps and then to 100 K, and relaxed it. r²SCAN at 500 eV (PAW, Γ point, dipole correction) then relaxed it for up to 12 steps, towards 0.12 eV/Å. Atoms tagged 0 stayed where the potentials put them, and those tagged 2 moved as one body. The undoped stacks' and crystalline oxides' values were calculated beforehand in the DFT code, with the same PAW files. A threshold shift is the vacuum step of a blank, which is the same stack with a layer of HfO₂, less this stack's.", "check_against_measurements": "This method missed its check: for six elements, differences between mean shifts were 0.32 V off, where 0.25 was allowed and predicting no change gives 0.44. That supports a large change's direction, and not its size. The other quantities are unchecked. No measured shift was compared for Rb.", "limits": "There is no silicon channel, gate metal or fixed charge, and the layer was put at the interface by hand. The potentials have no explicit long-range electrostatics. PET-MAD's energies favour large dipoles more than r²SCAN's do, so it probably exaggerates differences between layers. The slab's free faces can set its gap. The melt's height is fixed by an assumed volume for each oxide, which the added thickness mostly repeats.", "note": "This is one small glass. Its step scatters from glass to glass by 0.6 to 1.2 V, depending on the layer, so only the mean of many is a prediction. A state's shares are as the DFT code divides it among the atoms, and another division would give other shares.", "zero_of_the_shifts": "The blank only adds HfO₂ to HfO₂, which should shift nothing, yet its vacuum step lies 0.26 ± 0.05 V from that of the stack with no layer, for an unknown cause. So the zero of these shifts is unsure by about that much, and those from the blank were mostly more negative than the measured ones.", "threshold_shift_of_all_cells_V": {"mean": -2.166, "standard_error": 0.126, "cells": 112, "mean_from_the_stack_with_no_layer": -1.906}, "r2SCAN": {"vacuum_step_hafnia_less_silica_eV": 0.375, "slab_gap_eV": 3.527, "highest_filled_state_shares": {"Si": 0.0, "O": 0.9, "Hf": 0.07, "Rb": 0.03}, "lowest_empty_state_shares": {"Si": 0.19, "O": 0.67, "Hf": 0.01, "Rb": 0.13}, "threshold_shift_V": -2.68, "largest_force_left_eV_per_angstrom": 0.097, "dopants": {"Rb": {"effective_coordination_number": 4.81, "oxygen_bond_angstrom": 2.857, "share_of_its_oxygens_on_Si": 0.62, "share_of_its_oxygens_on_Hf": 0.45}}, "Si_O_Si_bridges": 44, "oxygens_on_one_Si": 8, "O_O_bonds": 0}, "structure_from_the_learned_potentials": {"cell_angstrom": [10.5, 10.5, 29.0], "elements": "Si O Si Si Si O O Si O O Si O O O O O Si O Si O O O O Si O Si Si O O O O Si O O O Si Si Si O O O Si Si Si Si O Si O O O O O O Si O O Si O O O O O O O O O Si O O Si O O Hf Hf O O O O Hf O Hf O O O O O O O Hf O O O O Hf Hf O O O Hf Hf O O Hf Hf O O O Hf O O O O O O O Hf Hf O Hf O O O O O O O O Hf O Hf O Hf Hf O O Hf O Hf O Hf O Hf Hf O O Rb O O O Rb Rb Rb Rb Rb Rb Rb", "tags": "000101000001100001110101011000110100001110110110101011000011010011101011212221211122111211212222122122212211221122212211112211121211211221221111111111111111", "positions_angstrom": [[4.517, 4.554, 6.044], [3.075, 4.313, 6.737], [4.161, 9.939, 6.061], [5.179, 2.654, 16.421], [8.043, 7.101, 6.126], [4.229, 0.797, 10.115], [4.951, 3.144, 5.387], [3.866, 0.668, 8.542], [1.1, 3.578, 8.404], [8.564, 9.489, 8.492], [5.426, 1.963, 6.404], [10.176, 10.019, 10.543], [0.375, 9.987, 13.191], [9.339, 2.092, 8.132], [1.422, 2.11, 6.296], [8.844, 5.83, 5.53], [1.598, 0.598, 6.877], [4.89, 1.558, 15.208], [3.25, 1.592, 11.219], [8.298, 8.165, 10.781], [9.036, 8.365, 6.188], [4.875, 7.492, 14.252], [6.899, 2.22, 6.97], [7.687, 7.575, 12.218], [2.257, 0.732, 8.355], [5.181, 6.47, 11.059], [9.398, 8.807, 9.777], [7.51, 6.721, 7.624], [4.508, 1.939, 7.758], [8.569, 0.456, 6.235], [0.012, 7.684, 9.328], [0.922, 7.009, 10.533], [5.689, 4.797, 7.15], [1.508, 4.344, 12.1], [2.621, 10.382, 5.841], [6.006, 6.187, 7.923], [9.541, 4.578, 6.245], [8.461, 1.982, 6.75], [5.576, 6.207, 9.487], [4.183, 5.224, 11.49], [1.458, 8.314, 11.381], [9.264, 9.726, 7.025], [2.713, 4.634, 11.033], [5.107, 8.511, 13.083], [1.624, 3.633, 6.851], [1.972, 0.612, 11.389], [0.874, 9.893, 11.708], [5.227, 0.574, 5.589], [4.567, 7.885, 11.584], [0.638, 4.596, 5.986], [2.109, 5.919, 10.131], [5.017, 7.252, 7.202], [4.561, 10.023, 13.459], [5.146, 1.067, 13.635], [9.304, 4.631, 7.879], [4.519, 5.859, 5.052], [5.155, 7.275, 5.575], [0.322, 10.137, 7.07], [6.643, 6.332, 11.798], [4.079, 1.855, 12.599], [6.736, 7.377, 5.192], [8.589, 7.222, 13.437], [4.384, 8.617, 5.154], [4.37, 9.854, 7.7], [10.353, 6.113, 11.378], [9.88, 3.67, 10.358], [10.37, 4.502, 11.765], [8.979, 3.137, 5.729], [6.684, 8.811, 12.675], [10.008, 3.449, 8.764], [3.025, 3.088, 10.544], [9.443, 4.06, 12.932], [3.692, 2.79, 22.427], [1.899, 6.4, 19.778], [8.936, 1.38, 21.942], [3.694, 1.418, 23.902], [1.945, 3.908, 22.125], [3.715, 10.462, 20.161], [0.194, 2.794, 22.423], [6.7, 3.261, 16.459], [5.405, 1.084, 19.783], [2.085, 7.696, 18.247], [5.441, 1.38, 21.941], [3.69, 6.678, 23.872], [1.834, 2.456, 18.318], [0.197, 7.749, 20.174], [7.169, 10.488, 20.145], [1.948, 9.165, 22.113], [5.452, 6.25, 19.801], [0.174, 2.508, 20.319], [7.193, 4.239, 23.946], [3.627, 5.265, 19.979], [3.689, 4.236, 23.948], [0.196, 8.048, 22.394], [5.441, 5.386, 23.511], [8.941, 3.905, 22.131], [9.055, 2.466, 18.262], [3.699, 9.474, 23.932], [8.946, 0.124, 23.519], [0.19, 9.017, 18.221], [5.441, 3.906, 22.135], [0.195, 4.239, 23.94], [7.196, 8.045, 22.398], [3.556, 3.759, 18.54], [0.192, 6.678, 23.865], [5.438, 6.633, 21.919], [7.286, 5.262, 19.976], [8.986, 6.415, 19.762], [5.45, 9.163, 22.116], [1.945, 6.638, 21.915], [2.129, 10.2, 18.214], [3.944, 3.699, 16.435], [7.19, 1.42, 23.903], [0.197, 9.476, 23.932], [0.195, 1.419, 23.892], [8.943, 1.071, 19.744], [3.697, 8.046, 22.395], [7.19, 6.679, 23.874], [7.335, 3.803, 18.481], [3.701, 7.757, 20.305], [5.464, 4.718, 18.397], [0.173, 5.218, 20.107], [8.937, 6.635, 21.916], [7.2, 9.475, 23.937], [9.019, 4.953, 18.135], [7.086, 2.52, 20.068], [0.182, 0.02, 19.815], [1.944, 5.386, 23.504], [0.26, 9.041, 16.352], [7.19, 2.792, 22.428], [3.732, 2.518, 20.224], [7.182, 9.008, 18.74], [8.942, 5.386, 23.506], [1.842, 4.952, 18.194], [7.191, 7.758, 20.302], [5.448, 0.124, 23.52], [1.949, 1.382, 21.94], [0.193, 3.759, 18.727], [8.945, 9.163, 22.114], [1.948, 0.124, 23.517], [8.816, 7.716, 18.236], [1.937, 1.063, 19.78], [3.717, 8.996, 18.74], [5.011, 2.096, 17.992], [5.458, 10.079, 18.288], [8.839, 2.425, 14.911], [8.757, 10.21, 18.177], [6.648, 1.33, 13.243], [5.433, 7.588, 18.28], [7.015, 6.087, 15.477], [3.337, 6.32, 16.052], [6.97, 0.256, 10.655], [6.966, 3.618, 11.75], [0.613, 7.342, 14.109], [8.524, 9.591, 14.892], [2.061, 0.395, 15.386]]}, "structure_after_r2SCAN": {"cell_angstrom": [10.5, 10.5, 29.0], "elements": "Si O Si Si Si O O Si O O Si O O O O O Si O Si O O O O Si O Si Si O O O O Si O O O Si Si Si O O O Si Si Si Si O Si O O O O O O Si O O Si O O O O O O O O O Si O O Si O O Hf Hf O O O O Hf O Hf O O O O O O O Hf O O O O Hf Hf O O O Hf Hf O O Hf Hf O O O Hf O O O O O O O Hf Hf O Hf O O O O O O O O Hf O Hf O Hf Hf O O Hf O Hf O Hf O Hf Hf O O Rb O O O Rb Rb Rb Rb Rb Rb Rb", "tags": "000101000001100001110101011000110100001110110110101011000011010011101011212221211122111211212222122122212211221122212211112211121211211221221111111111111111", "positions_angstrom": [[4.517, 4.554, 6.044], [3.075, 4.313, 6.737], [4.161, 9.939, 6.061], [4.851, 2.324, 16.084], [8.043, 7.101, 6.126], [4.208, 0.767, 10.105], [4.951, 3.144, 5.387], [3.866, 0.668, 8.542], [1.1, 3.578, 8.404], [8.564, 9.489, 8.492], [5.426, 1.963, 6.404], [10.085, 9.895, 10.538], [0.37, 9.9, 13.118], [9.339, 2.092, 8.132], [1.422, 2.11, 6.296], [8.844, 5.83, 5.53], [1.598, 0.598, 6.877], [4.717, 1.114, 14.99], [3.129, 1.529, 11.141], [8.214, 7.98, 10.622], [9.036, 8.365, 6.188], [4.829, 7.42, 14.107], [6.899, 2.22, 6.97], [7.62, 7.444, 12.09], [2.257, 0.732, 8.355], [5.131, 6.302, 11.01], [9.359, 8.693, 9.733], [7.51, 6.721, 7.624], [4.508, 1.939, 7.758], [8.569, 0.456, 6.235], [-0.008, 7.608, 9.241], [0.91, 6.941, 10.452], [5.689, 4.797, 7.15], [1.474, 4.284, 12.057], [2.621, 10.382, 5.841], [6.006, 6.187, 7.923], [9.541, 4.578, 6.245], [8.461, 1.982, 6.75], [5.556, 6.091, 9.449], [4.143, 5.052, 11.41], [1.453, 8.247, 11.272], [9.264, 9.726, 7.025], [2.649, 4.536, 10.955], [5.01, 8.381, 12.888], [1.624, 3.633, 6.851], [1.872, 0.53, 11.225], [0.838, 9.796, 11.637], [5.227, 0.574, 5.589], [4.471, 7.708, 11.43], [0.638, 4.596, 5.986], [2.083, 5.835, 10.056], [5.017, 7.252, 7.202], [4.41, 9.886, 13.044], [4.982, 0.886, 13.395], [9.304, 4.631, 7.879], [4.519, 5.859, 5.052], [5.155, 7.275, 5.575], [0.322, 10.137, 7.07], [6.584, 6.168, 11.75], [3.885, 1.81, 12.537], [6.736, 7.377, 5.192], [8.577, 7.161, 13.275], [4.384, 8.617, 5.154], [4.37, 9.854, 7.7], [10.339, 6.056, 11.3], [9.856, 3.624, 10.349], [10.342, 4.47, 11.749], [8.979, 3.137, 5.729], [6.591, 8.675, 12.47], [10.008, 3.449, 8.764], [2.896, 2.999, 10.426], [9.403, 4.046, 12.91], [3.174, 2.297, 21.995], [1.38, 5.945, 19.334], [8.417, 0.886, 21.51], [3.176, 0.925, 23.469], [1.427, 3.415, 21.693], [3.214, 9.999, 19.763], [-0.325, 2.3, 21.99], [6.272, 3.111, 15.994], [4.922, 0.616, 19.394], [1.591, 7.244, 17.801], [4.922, 0.886, 21.509], [3.172, 6.184, 23.44], [1.32, 1.997, 17.882], [-0.323, 7.275, 19.726], [6.654, 10.006, 19.736], [1.429, 8.672, 21.681], [4.925, 5.825, 19.38], [-0.342, 2.037, 19.88], [6.674, 3.745, 23.513], [3.097, 4.8, 19.57], [3.171, 3.742, 23.515], [-0.323, 7.555, 21.961], [4.922, 4.893, 23.079], [8.423, 3.412, 21.698], [8.51, 2.019, 17.841], [3.18, 8.981, 23.499], [8.427, -0.37, 23.087], [-0.316, 8.598, 17.851], [4.922, 3.413, 21.703], [-0.324, 3.745, 23.508], [6.677, 7.551, 21.965], [3.032, 3.325, 18.146], [-0.326, 6.185, 23.433], [4.92, 6.14, 21.487], [6.755, 4.796, 19.558], [8.463, 5.954, 19.325], [4.932, 8.669, 21.684], [1.426, 6.144, 21.483], [1.633, 9.761, 17.836], [3.449, 3.13, 16.066], [6.672, 0.927, 23.47], [-0.322, 8.982, 23.499], [-0.324, 0.926, 23.46], [8.414, 0.618, 19.328], [3.178, 7.552, 21.963], [6.672, 6.185, 23.442], [6.772, 3.346, 18.12], [3.188, 7.278, 19.866], [4.914, 4.352, 17.963], [-0.346, 4.754, 19.682], [8.418, 6.141, 21.484], [6.681, 8.982, 23.504], [8.493, 4.499, 17.713], [6.615, 2.051, 19.726], [-0.337, -0.434, 19.397], [1.426, 4.893, 23.072], [-0.207, 8.778, 16.005], [6.672, 2.299, 21.996], [3.222, 2.038, 19.757], [6.651, 8.566, 18.312], [8.424, 4.893, 23.074], [1.33, 4.495, 17.767], [6.676, 7.284, 19.854], [4.929, -0.369, 23.088], [1.43, 0.888, 21.508], [-0.331, 3.308, 18.32], [8.427, 8.67, 21.682], [1.43, -0.369, 23.085], [8.292, 7.261, 17.787], [1.428, 0.608, 19.369], [3.208, 8.558, 18.334], [4.884, 1.798, 17.661], [4.925, 9.671, 17.872], [8.626, 2.377, 14.83], [8.225, 9.769, 17.764], [6.47, 1.214, 12.988], [4.927, 7.173, 17.854], [7.199, 5.965, 15.373], [3.402, 5.861, 15.727], [6.906, 0.114, 10.539], [7.011, 3.475, 11.616], [0.602, 7.219, 14.061], [8.273, 9.602, 14.615], [1.756, 0.385, 15.298]]}, "run_times": ["melt and quench of 2 cells with the learned potential PET-MAD, 64 runs (156 atoms): 2,021 to 5,232 s each on 4 vCPUs (AMD EPYC, Intel Xeon).", "r²SCAN relaxation, 121 runs (156 atoms): 140 to 1,164 s each on 16 vCPUs (AMD EPYC, Intel Xeon).", "HSE06 single point, 4 runs (156 atoms): 389 to 1,005 s each on 16 vCPUs (AMD EPYC, Intel Xeon)."]}